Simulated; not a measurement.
{"formula": "Ho4RhCd", "space_group": "F-43m", "property": "optical response and colour of a metal", "method": {"name": "r²SCAN", "program": "our DFT code", "known_error": "In our tests on 21 metals, its reflectance near 633 nm missed the measured one by 4 percentage points in the median, but by 19 to 28 in copper, TiN and AuAl₂, and in an earlier test by 38 in VN."}, "notes": ["The spectrum is that of independent particles, without local fields or spin–orbit coupling. The free electrons' damping isn't calculated, but taken as 0.1 eV. The transitions between bands are smeared by 0.1 eV, and their lifetimes, which would smooth peaks and dips, are left out.", "A reflectance is a flat surface's at normal incidence, and the colour is that of its mirror reflection in daylight. They and ε are means over polarisations. The film is free-standing and has that mean ε, and the sunlight is AM1.5G. The sphere is far smaller than the wavelength, and a value for a range is a mean over photon energy. The dip is the lowest clear local minimum from 390 to 750 nm, and its place is only rough.", "The 4f electrons of Ho are held in the core, so every transition from or to them is missing.", "The lowest plasmon is taken as the first energy at which ε₁ rises through zero with an ε₂ under 2, or under 5 if that zero is sharp. The strongest peak of energy loss can lie far higher. Over 8 eV ε₁ often grazes zero, so the plasmon can be many eV wide, and another zero could have counted. Its energy hasn't been tested against measurement.", "The remaining notes are on the crystal's structure and ground state.", "Ho is calculated as trivalent, with its 4f electrons held in the core, so their moment and levels are left out. Its PAW file is pslibrary's, regenerated with an added f projector that was set by agreement with VASP."], "values": {"unscreened_plasma_energy_of_free_electrons_eV": 1.55, "lowest_plasmon_eV": 12.37, "interband_onset_eV": null, "reflectance_percent": {"450 nm": 59, "550 nm": 53, "633 nm": 51, "650 nm": 50}, "permittivity_at_633_nm": {"ε1": 2.8, "ε2": 19}, "dip_in_reflectance": {"wavelength_nm": 690, "reflectance_percent": 49}, "interband_ε2": {"0.5 eV": 71, "0.75 eV": 43, "1 eV": 36, "1.25 eV": 34, "1.5 eV": 22, "2 eV": 19, "3 eV": 13, "5 eV": 5.6}, "colour_CIELAB": {"L*": 78, "a*": -2, "b*": -5, "C*": 5}, "sunlight_absorbed_by_an_opaque_piece_percent": 43, "daylight_through_a_10_nm_film_percent": 22, "absorption_of_a_small_sphere_in_water_um2_per_um3": {"400 to 700 nm": 15, "700 to 1350 nm": 5.8}, "mean_interband_ε2_from_800_to_2500_nm": 39}, "structure": {"cell": {"a": 13.452}, "sites": [["Ho", "16e", 0.0992, 0.0992, 0.0992], ["Ho", "24f", 0.3134, 0, 0], ["Ho", "24g", 0.5605, 0.25, 0.25], ["Rh", "16e", 0.8923, 0.8923, 0.8923], ["Cd", "16e", 0.3306, 0.3306, 0.3306]], "relaxed_in": "r²SCAN", "starting_structure": "a calculated one from the Materials Project"}, "ground_state": {"method": "r²SCAN", "program": "our DFT code", "energy_above_hull_meV_per_atom": 0, "magnetic_order_without_4f_moments": "none"}, "notes_on_the_results": {"notes": ["The mean ε₁ first rises through zero at 0.84 eV, but with an ε₂ of 36 that is too damped to count as a plasmon. The lowest zero that is sharp, or has little loss, is the plasmon at 12.37 eV.", "Up to 8 eV, the mean ε₂ of the transitions between bands has local peaks of 22 at 2.4 eV and 6.7 at 5.8 eV. It is already over 1 at 0.3 eV, the lowest energy that is looked at, so no onset is given. A clear window, in which it stays under 1 just above the plasmon, is looked for only where the plasmon lies under 5 eV.", "The absorption of a small sphere of it in water has no strong, clear peak between 0.5 and 5 eV, but rises to 88 μm² per μm³ by 5 eV. The sphere's plasmon needs ε₁ near −3.5 and a small ε₂."]}, "run_times": {"this_property": ["Our DFT code, r²SCAN single point with independent-particle optics (24 atoms, 5×5×5 k-mesh, 431 bands, k·p interpolation between the k-points): 4.8 min on 4 vCPUs (AMD EPYC)."]}}